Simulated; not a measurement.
{"formula": "SrCo2Ga9", "space_group": "P6/mmm", "property": "optical response and colour of a metal", "method": {"name": "r²SCAN", "program": "dft", "known_error": "In our tests on 21 metals, its reflectance near 633 nm missed the measured one by 4 percentage points in the median, but by 19 to 28 in copper, TiN and AuAl₂, and in an earlier test by 38 in VN."}, "notes": ["The spectrum is that of independent particles, without local fields or spin–orbit coupling. The free electrons' damping isn't calculated, but taken as 0.1 eV. The transitions between bands are smeared by 0.1 eV, and their lifetimes, which would smooth peaks and dips, are left out.", "A reflectance is a flat surface's at normal incidence, and the colour is that of its mirror reflection in daylight. They and ε are means over polarisations. The film is free-standing and has that mean ε, and the sunlight is AM1.5G. The sphere is far smaller than the wavelength, and a value for a range is a mean over photon energy. The dip is the lowest clear local minimum from 390 to 750 nm, and its place is only rough.", "The lowest plasmon is taken as the first energy at which ε₁ rises through zero with an ε₂ under 2, or under 5 if that zero is sharp. The strongest peak of energy loss can lie far higher. Over 8 eV ε₁ often grazes zero, so the plasmon can be many eV wide, and another zero could have counted. Its energy hasn't been tested against measurement.", "The remaining notes are on the crystal's structure and ground state.", "r²SCAN puts the magnetic metals Cr, Fe and Co too low in energy beside many of their compounds, so one that has been made can seem unstable, most of all where that element is among its competing phases."], "structure": {"cell": {"a": 7.817, "c": 3.873}, "sites": [["Sr", "1a", 0, 0, 0], ["Co", "2c", "1/3", "2/3", 0], ["Ga", "3f", 0.5, 0, 0], ["Ga", "6m", 0.2098, 0.4196, 0.5]], "relaxed_in": "r²SCAN", "starting_structure": "a calculated one, made by putting other elements into a structure from the Materials Project or the Crystallography Open Database and relaxing it with the learned potential PET-OMat"}, "values": {"unscreened_plasma_energy_of_free_electrons_eV": 3.4, "least_unscreened_plasma_energy_over_polarisations_eV": 3.13, "polarisation_of_plasmon_and_onset": "along c", "lowest_plasmon_eV": 14.18, "interband_onset_eV": null, "reflectance_percent": {"450 nm": 57, "550 nm": 62, "633 nm": 62, "650 nm": 62}, "permittivity_at_633_nm": {"ε1": 0.64, "ε2": 38}, "dip_in_reflectance": {"wavelength_nm": 420, "reflectance_percent": 57}, "interband_ε2": {"0.5 eV": 6.6, "0.75 eV": 15, "1 eV": 21, "1.25 eV": 30, "1.5 eV": 40, "2 eV": 36, "3 eV": 22, "5 eV": 8.7}, "colour_CIELAB": {"L*": 83, "a*": -1, "b*": 3, "C*": 4}, "sunlight_absorbed_by_an_opaque_piece_percent": 42, "daylight_through_a_10_nm_film_percent": 13, "width_of_hyperbolic_range_eV": 0.0, "absorption_of_a_small_sphere_in_water_um2_per_um3": {"400 to 700 nm": 9.4, "700 to 1350 nm": 2.6}, "mean_interband_ε2_from_800_to_2500_nm": 24}, "ground_state": {"method": "r²SCAN", "program": "dft", "energy_above_hull_meV_per_atom": 4, "magnetic_order": "none"}, "notes_on_the_results": {"notes": ["The free electrons' plasma energy is 3.40 eV (3.1 across c and 3.9 along c). The plasmon is given for light polarised along c, where the crystal conducts best. That polarisation's ε₁ first rises through zero at 0.57 eV, but with an ε₂ of 18 that is too damped to count as a plasmon. The lowest zero that is sharp, or has little loss, is the plasmon at 14.18 eV.", "Up to 8 eV, the mean ε₂ of the transitions between bands has a local peak of 46 at 1.8 eV. For light polarised along c, the ε₂ of the transitions between bands is already over 1 at 0.3 eV, the lowest energy that is looked at, so no onset is given. A clear window, in which it stays under 1 just above the plasmon, is looked for only where the plasmon lies under 5 eV.", "At 633 nm, by axis, ε is −4.8 + 47i across c and 12 + 21i along c. Depending on the polarisation, it reflects 68% across c and 50% along c, a contrast of 18 points.", "The absorption of a small sphere of it in water has no strong, clear peak between 0.5 and 5 eV, but rises to 54 μm² per μm³ by 5 eV. The sphere's plasmon needs ε₁ near −3.5 and a small ε₂.", "From 1.88 eV to 3.18 eV, ε₁ is negative for one polarisation and positive for another, and that is the widest of several such stretches. But to count as hyperbolic it has to be larger in size than ε₂ in both, and no such range is 0.05 eV wide. Within that stretch it comes nearest at 2.44 eV, where ε is −9.5 + 26i across c and 9.0 + 23i along c."]}, "run_times": {"this_property": ["r²SCAN single point with independent-particle optics (12 atoms, 396 k-points, 157 bands, k·p interpolation between the k-points): 88 s on 4 vCPUs (AMD EPYC)."]}}